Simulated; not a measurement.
{"formula": "YTe3", "space_group": "Cmcm", "property": "relaxed structure and ground state", "method": {"name": "HSEsol", "program": "dft", "in_general": "The crystal is relaxed with density functional theory in a plane-wave PAW code, using HSEsol, a hybrid of PBEsol with a quarter of exact exchange at short range, with spin. DFT starts from a learned potential's guess (PET-MAD or PET-OMat) where that lies near the starting structure, and from the starting structure too where the guess goes far. A few collinear magnetic orders are tried wherever a moment survives, and the relaxation keeps the starting symmetry unless such an order lowers it. All this is at 0 K, for perfectly ordered crystals, without zero-point energy, spin–orbit coupling, a Hubbard U or long-range dispersion forces. Here r²SCAN relaxes each crystal first and searches its magnetic orders. HSEsol then relaxes it again on a coarser k-mesh, and its energy is corrected to the usual mesh by the change that r²SCAN shows between the two. In HSE06, where we tested it, that leaves an error of about 2 meV per atom in an insulator, and up to 20 in a metal. Where both functionals give a crystal no moments and a gap of over 0.15 eV, and r²SCAN shows that the coarser mesh displaces its structure, that is corrected in the same way.", "caveats": ["HSEsol keeps HSE06's screening length, which HSE06's authors chose partly by its agreement with 13 solids' measured band gaps."]}, "notes": ["HSEsol began from r²SCAN's result, and ran on a coarser k-mesh. Its energy is corrected to the usual mesh by the change that r²SCAN shows between the two, which in a metal leaves it uncertain by 5 to 20 meV per atom."], "values": {"volume_Å3_per_atom": 29.05, "density_g_per_cm3": 6.74, "formation_energy_eV_per_atom": -1.094, "band_gap_eV": 0.0, "magnetic_order": "none"}, "structure": {"cell": {"a": 4.272, "b": 25.481, "c": 4.269}, "sites": [["Y", "4c", 0, 0.17, 0.25], ["Te", "4c", 0, 0.2939, 0.25], ["Te", "4c", 0, 0.5731, 0.25], ["Te", "4c", 0, 0.9271, 0.25]], "relaxed_in": "HSEsol", "starting_structure": "a calculated one from the Materials Project", "before_relaxation": {"space_group": "Cmcm", "cell": {"a": 4.337, "b": 26.363, "c": 4.338}, "sites": [["Y", "4c", 0, 0.1716, 0.25], ["Te", "4c", 0, 0.2932, 0.25], ["Te", "4c", 0, 0.5756, 0.25], ["Te", "4c", 0, 0.9244, 0.25]]}}, "notes_on_the_results": {"notes": ["Relaxed YTe₃: space group Cmcm, 8 atoms in the primitive cell, 29.05 Å³ per atom, 6.74 g/cm³", "Neighbours: Y has 9 Te (5 at 3.16 and 4 at 3.27 Å). Te1 has 5 Y at 3.16 Å. Te2 has 4 Te at 3.02 Å and 2 Y at 3.27 Å. Te3 has 4 Te at 3.02 Å and 2 Y at 3.27 Å.", "The strongest bonds, judged by their lengths, form layers, and the shortest contact between those is Te–Te at 4.28 Å.", "Formation energy: −1.094 eV per atom, from hcp Y (space group P6_3/mmc, ferromagnetic in the lowest state that our search found in HSEsol, unlike the real metal) and trigonal Te (space group P3_121).", "Magnetism: no moments. No lower state with moments came from a search in r²SCAN.", "r²SCAN had relaxed the crystal to 30.92 Å³ per atom.", "Band gap (HSEsol): none, so it is a metal."]}, "run_times": {"this_calculation": ["r²SCAN single point, 6 runs (8 atoms): from 5 s (72 k-points) to 13 s (384 k-points) on 4 vCPUs (AMD EPYC), summing to 50 s.", "r²SCAN relaxation, 2 runs (8 atoms): 14 s (144 k-points, 7 steps) and 16 s (480 k-points, 6 steps) on 16 vCPUs (AMD EPYC).", "HSEsol relaxation (8 atoms, 72 k-points, 6 steps): 7.1 min on 16 vCPUs (AMD EPYC).", "Together these used 2.1 vCPU-hours."]}}